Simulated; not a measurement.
{"formula": "Ca2NiRh2", "space_group": "Immm", "property": "orbital make-up of the electronic states", "method": {"name": "r²SCAN, with Löwdin's projections of the states", "program": "our DFT code", "known_error": "In our tests on 61 crystals, our DFT code and VASP agreed within 0.05 eV on a centre and 1 point on a share nine times in ten, but another choice of orbitals often changes a share by 10 to 60% of itself, and typically moves a centre by 0.1 eV, or by 0.3 for an early metal's d and 0.7 for a metal's p."}, "notes": ["Our DFT code projects the states on free atoms' orbitals, made orthogonal by Löwdin's method, and our own script averages over energy, so counts and shares are approximate.", "A shell's centre is the mean energy of the middle 80% of its filled states, over all its element's atoms, and its marks are the means around their 10% and 90% points. Its count includes its share of the bonds, so a formally empty shell has one too.", "Energies are from the Fermi level, and states are counted down to −12 eV. A shell may have gaps between its marks, so its centre is a mean and needn't be a level. Weight in a distant band can pull a mark far out, and the centre too.", "Densities of states are of both spins, and are converged to about 5%, except beside narrow peaks and in dips. Those at the Fermi level are averaged over about 0.1 eV, so beside a steep edge they take in its tail.", "The rest of the states lies in shells that aren't named, such as most elements' outer s, or in no orbital, as between the atoms. Most metals' empty p shells aren't projected on, so their neighbours' counts and shares take in part of that weight.", "The empty d shell of Ca is projected on for the shares, and not for the counts.", "The d shell of Ca is wide enough to take in part of the neighbours' states, so its weight at the Fermi level can be too high."], "caution": "The crystal's structure or ground state is in some doubt; see the notes after the results.", "structure": {"cell": {"a": 4.267, "b": 5.11, "c": 8.901}, "sites": [["Ca", "4i", 0, 0, 0.3023], ["Ni", "2b", 0, 0.5, 0.5], ["Rh", "4g", 0, 0.254, 0]], "relaxed_in": "r²SCAN", "starting_structure": "a calculated one from the Alexandria database"}, "values": {"filled_shells": {"Ni 3d": {"electrons_per_atom": 8.9, "centre_eV": -1.32, "lower_mark_eV": -2.9, "upper_mark_eV": -0.4}, "Rh 4d": {"electrons_per_atom": 8.7, "centre_eV": -2.3, "lower_mark_eV": -3.9, "upper_mark_eV": -0.6}}, "states_at_the_fermi_level_per_eV_per_atom": 0.53, "mean_states_per_eV_per_atom_in_ranges_from_the_fermi_level": {"−1.5 to 0 eV": 1.51, "−0.3 to 0 eV": 1.05, "0 to 0.3 eV": 0.47, "0 to 1.5 eV": 0.54}, "shares_at_the_fermi_level_percent": {"Rh 4d": 47, "Ni 3d": 28, "Ca 3d": 9, "the rest": 16}, "states_at_the_fermi_level_per_eV_per_atom_of_its_element": {"Ca 3d": 0.11, "Ni 3d": 0.76, "Rh 4d": 0.63}}, "ground_state": {"method": "r²SCAN", "program": "our DFT code", "energy_above_hull_meV_per_atom": 60, "magnetic_order": "antiferromagnetic", "kind_of_order_is_decided_in_this_method": false}, "notes_on_the_results": {"notes": ["Within 1.5 eV of the Fermi level the density of states, per eV and atom and averaged over about 0.1 eV, is highest (2.09) at −1.10 eV. Within 1.5 eV of the Fermi level it is lowest (0.44) at +1.05 eV.", "The remaining notes are on the crystal's structure and ground state.", "The magnetic order is undecided, since the lowest states are too close to rank with confidence. DFT often gives a metal weak moments that the real one lacks, so this one's may not be real.", "The ground state leaves out spin–orbit coupling, which is strong on Rh, and can change or remove the moments, and with them the order and any gap."]}, "run_times": {"this_property": ["Our DFT code, r²SCAN single point with density of states, 2 runs (10 atoms, 8×8×8 k-mesh, 15×15×15 k-mesh for the density of states, spin-polarised): 3.3 to 3.4 min each on 16 vCPUs (AMD EPYC).", "Of these, the runs added for the analysis of the shells (methods run: r²SCAN) used 54 vCPU-minutes.", "Of these, the runs added for the analysis of the Fermi level (methods run: r²SCAN) used 53 vCPU-minutes.", "A calculation may also rest on runs that weren't added for it."]}}